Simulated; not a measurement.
{"formula": "Sc4Ir3Al", "space_group": "P4/mmm", "property": "relaxed structure and formation energy", "method": {"name": "r²SCAN", "program": "our DFT code", "known_error": "On alloys and other crystals with few anions or none in our tests, it missed measured formation enthalpies by 0.05 eV per atom and volumes by 1.5% on average. Its competing phases and elements may have used any of our builds. Put on one zero, their energies agreed within 0.13 meV per atom in nine of ten, but about one magnetic run in fifty ended in another state."}, "notes": ["A learned potential took the relaxation's first steps, and DFT finished it. No distortion of lower symmetry was looked for, except any that an order of spins or orbitals brings, so the crystal may be unstable against one.", "The values with spin–orbit coupling rest on a further run, with no atom moved and the spins started along c. All the others leave it out. In our tests on six compounds, our DFT code and VASP differed by 0.01 eV per atom on average in the coupling's effect on the formation energy.", "The hull is built from a list of measured and predicted phases of these elements, in the same method. Most of those were relaxed by a learned potential and then loosely by DFT, which in a few left the potential's cell as it was.", "In our tests the cohesive energies of 22 transition metals missed by 0.4 eV per atom on average, and a compound carries its elements' errors in proportion.", "The states at the Fermi level are averaged over about 0.1 eV.", "A label such as Ir1 counts that element's sites, in the structure's order.", "The formation energy is relative to hcp Sc (ferromagnetic in r²SCAN, unlike the real metal; the moments lower that metal by about 40 meV per Sc atom), fcc Ir and fcc Al.", "Our list of phases has no other structure of this formula, so none was compared."], "caution": "Some of these results are doubtful; see the notes after them.", "values": {"formation_energy_eV_per_atom": -0.951, "energy_above_hull_meV_per_atom": 60, "cohesive_energy_eV_per_atom": 6.08, "band_gap_eV": 0.0, "states_at_fermi_level_per_eV_per_atom": 0.33, "unenhanced_sommerfeld_coefficient_mJ_per_K2_per_mol_of_atoms": 0.79, "density_g_per_cm3": 9.5, "volume_Å3_per_atom": 17.11, "magnetic_order": "ferromagnetic", "kind_of_order_is_decided_in_this_method": false, "net_moment_μB_per_formula_unit": 0.18, "formation_energy_with_spin_orbit_eV_per_atom": -0.94, "band_gap_with_spin_orbit_eV": 0.0, "states_at_fermi_level_with_spin_orbit_per_eV_per_atom": 0.31, "dimensions_of_bonding": 3, "is_polar": false, "nearest_neighbours_Å": {"Sc–Ir": 2.79, "Sc–Al": 2.84}, "neighbours": {"Sc": "6 Ir (4 at 2.79 and 2 at 2.84 Å), 2 Al at 2.84 Å and 6 Sc (1 at 3.14, 4 at 3.26 and 1 at 3.31 Å)", "Ir1": "8 Sc at 2.79 Å and 6 Ir (2 at 3.23 and 4 at 3.26 Å)", "Ir2": "8 Sc at 2.84 Å, 2 Ir at 3.23 Å and 4 Al at 3.26 Å", "Ir3": "8 Sc at 2.79 Å, 2 Al at 3.23 Å and 4 Ir at 3.26 Å", "Al": "8 Sc at 2.84 Å and 6 Ir (2 at 3.23 and 4 at 3.26 Å)"}, "lowest_mixture_of_other_formulas": [{"formula": "ScIr", "space_group": "Pm-3m", "share_of_atoms": 0.449, "formation_energy_eV_per_atom": -1.122, "structure_is_from": "the Materials Project"}, {"formula": "Sc6Ir5Al7", "space_group": "P6_3/mcm", "share_of_atoms": 0.321, "formation_energy_eV_per_atom": -1.045, "structure_is_from": "OQMD"}, {"formula": "Sc11Ir4", "space_group": "Fm-3m", "share_of_atoms": 0.23, "formation_energy_eV_per_atom": -0.746, "structure_is_from": "the Materials Project"}], "energy_above_that_mixture_meV_per_atom": 60}, "structure": {"cell": {"a": 4.605, "c": 6.457}, "sites": [["Sc", "4i", 0, 0.5, 0.2435], ["Ir", "1a", 0, 0, 0], ["Ir", "1b", 0, 0, 0.5], ["Ir", "1c", 0.5, 0.5, 0], ["Al", "1d", 0.5, 0.5, 0.5]], "relaxed_in": "r²SCAN", "before_relaxation": {"source": "a calculated one from the Alexandria database", "space_group": "P4/mmm", "cell": {"a": 4.653, "c": 6.411}, "sites": [["Sc", "4i", 0, 0.5, 0.2431], ["Ir", "1a", 0, 0, 0], ["Ir", "1b", 0, 0, 0.5], ["Ir", "1c", 0.5, 0.5, 0], ["Al", "1d", 0.5, 0.5, 0.5]]}}, "notes_on_the_results": {"notes": ["The magnetic order is undecided, since the lowest states are too close to rank with confidence. DFT often gives a metal weak moments that the real one lacks, so this one's may not be real."]}, "run_times": {"relaxation_and_ground_state": ["The learned potential PET-MAD, first guess at the structure, which DFT may not use (8 atoms): 16 s on 4 vCPUs (Intel Xeon).", "Our DFT code, r²SCAN single point, 10 runs: from 4 s (8 atoms, 256 k-points, light settings) to 24 s (16 atoms, 128 k-points, spin-polarised, light settings) on 4 vCPUs, summing to 2.3 min.", "Our DFT code, r²SCAN single point, 2 runs (16 atoms, 128 k-points, spin-polarised, light settings): 17 to 27 s each on 16 vCPUs (Intel Xeon).", "Our DFT code, r²SCAN relaxation, 3 runs (8 atoms, 6 steps): from 14 s (640 k-points) to 21 s (256 k-points, spin-polarised) on 16 vCPUs (Intel Xeon), summing to 54 s.", "Our DFT code, r²SCAN single point with band energies (8 atoms, 640 k-points, bands at 157 k-points, spin-polarised): 20 s on 16 vCPUs (Intel Xeon).", "Our DFT code, r²SCAN single point with density of states (8 atoms, 245 k-points, 1,960-point k-mesh for the density of states, spin-polarised): 14 s on 16 vCPUs (Intel Xeon).", "Our DFT code, r²SCAN+SOC single point with density of states (8 atoms, 245 k-points, 1,960-point k-mesh for the density of states): 23 s on 16 vCPUs (AMD EPYC).", "Together these used 52 vCPU-minutes."]}}